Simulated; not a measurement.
{"material": "amorphous SiO₂/largely crystalline HfO₂ with an oxide layer of 50% Ba and 50% In", "family": "dipole layers between amorphous silica and largely crystalline hafnia", "design": {"dopant": "In", "codopant": "Ba", "share": 50}, "added_cations_1e14_per_cm2": {"Ba": 3.63, "In": 3.63}, "method": "Learned potentials made this structure. NEP89 quenched the two films, and PET-MAD relaxed them, and then, with every mass set to 25 u, melted the middle of the stack at 5000 K, held it at 3200 K for 4.5 ps, cooled it to 1400 K in 9 ps and then to 100 K, and relaxed it. r²SCAN at 500 eV (PAW, Γ point, dipole correction) then relaxed it for up to 12 steps, towards 0.12 eV/Å. Atoms tagged 0 stayed where the potentials put them, and those tagged 2 moved as one body. The undoped stacks' and crystalline oxides' values were calculated beforehand in the DFT code, with the same PAW files. A threshold shift is the vacuum step of a blank, which is the same stack with a layer of HfO₂, less this stack's.", "check_against_measurements": "This method missed its check: for six elements, differences between mean shifts were 0.32 V off, where 0.25 was allowed and predicting no change gives 0.44. That supports a large change's direction, and not its size. The other quantities are unchecked. No measured shift was compared for Ba. No measured shift was compared for In.", "limits": "There is no silicon channel, gate metal or fixed charge, and the layer was put at the interface by hand. The potentials have no explicit long-range electrostatics. PET-MAD's energies favour large dipoles more than r²SCAN's do, so it probably exaggerates differences between layers. The slab's free faces can set its gap. The melt's height is fixed by an assumed volume for each oxide, which the added thickness mostly repeats.", "note": "This is one small glass. Its step scatters from glass to glass by 0.6 to 1.2 V, depending on the layer, so only the mean of many is a prediction. A state's shares are as the DFT code divides it among the atoms, and another division would give other shares.", "zero_of_the_shifts": "The blank only adds HfO₂ to HfO₂, which should shift nothing, yet its vacuum step lies 0.26 ± 0.05 V from that of the stack with no layer, for an unknown cause. So the zero of these shifts is unsure by about that much, and those from the blank were mostly more negative than the measured ones.", "threshold_shift_of_all_cells_V": {"mean": -0.942, "standard_error": 0.076, "cells": 127, "mean_from_the_stack_with_no_layer": -0.672}, "r2SCAN": {"vacuum_step_hafnia_less_silica_eV": -0.789, "slab_gap_eV": 3.537, "highest_filled_state_shares": {"O": 0.94, "Si": 0.04, "Hf": 0.01, "Ba": 0.01, "In": 0.0}, "lowest_empty_state_shares": {"O": 0.59, "Si": 0.05, "Hf": 0.01, "Ba": 0.04, "In": 0.31}, "threshold_shift_V": -0.577, "largest_force_left_eV_per_angstrom": 0.084, "dopants": {"Ba": {"effective_coordination_number": 5.0, "oxygen_bond_angstrom": 2.735, "share_of_its_oxygens_on_Si": 0.59, "share_of_its_oxygens_on_Hf": 0.41}, "In": {"effective_coordination_number": 4.25, "oxygen_bond_angstrom": 2.099, "share_of_its_oxygens_on_Si": 0.62, "share_of_its_oxygens_on_Hf": 0.31}}, "Si_O_Si_bridges": 40, "oxygens_on_one_Si": 16, "O_O_bonds": 0}, "structure_from_the_learned_potentials": {"cell_angstrom": [10.5, 10.5, 30.0], "elements": "O O O O O Si Si O Si Si Si Si O O O O O O Si O O O Si O Si Si O Si Si O O O O O O Si O O O O Si O O O O Si Si Si O O O Si Si Si O O O O O O O Si O O O Si O O Si Si O O Hf O O O Hf Hf O O O O Hf O O Hf O O Hf O Hf O O O Hf O O O O O Hf Hf O O O O O O O Hf O O O O O O O Hf Hf Hf Hf O O O O O Hf O O Hf Hf O O Hf Hf O O Hf Hf O Hf Hf O O Ba In O O O In Ba In O O O Ba O O In O O Ba", "tags": "000111011101001011000011101100111010001100010100101011000010011110001111122112112121112111222211122221122222211211121122211122222212112112111221111111111111111111", "positions_angstrom": [[0.65, 7.372, 8.927], [7.923, 1.244, 9.156], [8.606, 9.774, 6.143], [3.656, 10.114, 14.742], [3.566, 4.515, 13.901], [7.4, 7.311, 10.233], [7.054, 9.508, 6.585], [6.39, 8.477, 10.576], [8.155, 2.845, 9.502], [7.134, 6.426, 12.983], [3.577, 5.791, 7.518], [1.544, 8.886, 17.123], [9.646, 9.429, 8.45], [1.666, 3.479, 5.591], [8.958, 7.887, 10.44], [0.365, 2.667, 7.689], [0.029, 3.554, 12.702], [1.631, 3.836, 10.594], [6.63, 6.561, 7.321], [2.725, 1.775, 7.212], [2.504, 6.864, 6.918], [7.392, 6.573, 8.765], [5.377, 2.586, 10.669], [2.86, 10.287, 11.33], [5.288, 1.08, 17.112], [6.426, 0.661, 8.893], [5.639, 0.974, 10.326], [0.374, 2.995, 11.223], [10.016, 9.482, 6.882], [9.395, 3.806, 5.818], [9.516, 3.103, 10.322], [1.654, 6.378, 13.7], [1.564, 10.273, 16.3], [0.58, 0.2, 6.699], [5.077, 2.972, 12.229], [1.262, 1.297, 7.702], [8.175, 3.65, 8.131], [7.003, 2.709, 5.892], [6.816, 3.28, 10.327], [3.893, 5.196, 11.42], [0.353, 3.848, 6.542], [1.536, 0.612, 9.13], [5.041, 6.431, 7.609], [4.118, 3.187, 9.821], [3.737, 4.37, 6.772], [2.908, 5.858, 14.65], [5.783, 1.675, 6.201], [3.136, 2.977, 6.207], [8.434, 5.954, 13.866], [4.432, 2.27, 5.474], [0.704, 1.425, 11.442], [7.929, 3.869, 6.544], [3.104, 4.422, 10.194], [1.498, 0.182, 10.701], [6.676, 9.743, 8.158], [6.801, 7.912, 6.416], [5.627, 1.62, 7.835], [6.175, 0.134, 5.759], [6.743, 7.938, 13.356], [0.434, 5.36, 7.159], [0.163, 8.031, 6.466], [10.213, 8.492, 9.636], [0.418, 9.411, 10.766], [7.4, 6.157, 11.386], [4.01, 7.048, 14.636], [0.928, 6.899, 7.372], [2.892, 5.455, 8.949], [7.207, 5.324, 6.434], [4.657, 4.492, 12.73], [2.747, 0.661, 15.542], [9.056, 0.714, 14.115], [2.441, 5.312, 16.086], [10.214, 2.405, 19.008], [1.508, 0.116, 22.513], [10.252, 8.222, 24.524], [6.78, 6.491, 20.758], [6.687, 7.724, 18.987], [3.256, 1.533, 22.997], [10.162, 4.152, 15.316], [10.298, 3.966, 20.413], [6.757, 0.163, 24.468], [1.534, 9.115, 18.771], [10.254, 6.781, 23.0], [0.105, 8.155, 17.003], [4.991, 3.592, 18.929], [8.519, 5.104, 20.351], [5.004, 7.896, 22.71], [3.22, 9.198, 20.648], [1.482, 10.391, 20.437], [5.005, 1.051, 18.785], [5.005, 9.369, 24.098], [8.516, 5.368, 22.514], [3.255, 0.164, 24.47], [8.502, 7.894, 22.712], [3.252, 2.524, 19.273], [3.347, 1.246, 20.859], [8.503, 1.145, 18.891], [6.751, 8.222, 24.526], [5.004, 2.647, 22.706], [6.756, 5.412, 24.469], [5.005, 4.119, 24.097], [1.486, 5.134, 20.366], [4.974, 8.896, 18.868], [10.258, 5.413, 24.474], [3.255, 5.414, 24.471], [3.256, 8.224, 24.524], [8.516, 0.116, 22.514], [1.507, 5.366, 22.514], [10.257, 0.162, 24.471], [10.179, 7.724, 19.089], [8.427, 3.707, 18.722], [8.505, 2.645, 22.711], [3.254, 6.47, 20.882], [8.453, 8.926, 18.786], [1.479, 6.565, 18.969], [1.504, 7.894, 22.713], [4.914, 6.389, 18.915], [3.302, 7.701, 19.211], [3.253, 6.784, 22.999], [6.752, 6.783, 23.0], [1.505, 9.369, 24.099], [3.185, 3.954, 20.672], [6.795, 3.979, 20.648], [6.453, 2.207, 17.073], [5.01, 0.12, 22.513], [10.257, 2.972, 24.521], [8.505, 9.368, 24.099], [6.753, 2.973, 24.523], [1.508, 2.644, 22.71], [1.507, 4.118, 24.098], [8.493, 10.291, 20.408], [3.257, 2.972, 24.523], [6.752, 9.197, 20.608], [5.016, 5.075, 20.411], [6.754, 1.535, 22.998], [10.198, 6.484, 20.832], [10.265, 9.185, 20.545], [8.508, 4.118, 24.098], [5.02, 10.251, 20.429], [6.718, 1.243, 20.816], [6.805, 2.529, 19.181], [10.256, 1.531, 22.997], [5.006, 5.369, 22.512], [1.68, 3.764, 18.61], [8.057, 9.983, 12.151], [1.371, 3.659, 16.504], [6.498, 7.501, 16.943], [8.555, 6.393, 18.75], [3.733, 1.462, 16.673], [4.821, 8.439, 15.984], [4.152, 8.472, 12.298], [10.394, 5.414, 13.705], [1.893, 1.959, 14.974], [1.554, 1.291, 19.021], [10.364, 2.205, 17.014], [8.57, 10.3, 16.5], [5.947, 5.303, 13.278], [10.234, 1.218, 20.839], [10.323, 2.179, 14.486], [2.984, 8.114, 17.07], [5.85, 10.229, 16.478], [7.682, 5.154, 16.429]]}, "structure_after_r2SCAN": {"cell_angstrom": [10.5, 10.5, 30.0], "elements": "O O O O O Si Si O Si Si Si Si O O O O O O Si O O O Si O Si Si O Si Si O O O O O O Si O O O O Si O O O O Si Si Si O O O Si Si Si O O O O O O O Si O O O Si O O Si Si O O Hf O O O Hf Hf O O O O Hf O O Hf O O Hf O Hf O O O Hf O O O O O Hf Hf O O O O O O O Hf O O O O O O O Hf Hf Hf Hf O O O O O Hf O O Hf Hf O O Hf Hf O O Hf Hf O Hf Hf O O Ba In O O O In Ba In O O O Ba O O In O O Ba", "tags": "000111011101001011000011101100111010001100010100101011000010011110001111122112112121112111222211122221122222211211121122211122222212112112111221111111111111111111", "positions_angstrom": [[0.65, 7.372, 8.927], [7.923, 1.244, 9.156], [8.606, 9.774, 6.143], [3.299, 9.767, 14.599], [3.49, 4.245, 13.844], [7.38, 7.264, 10.249], [7.054, 9.508, 6.585], [6.328, 8.397, 10.569], [8.151, 2.842, 9.502], [7.059, 6.345, 12.998], [3.577, 5.791, 7.518], [1.212, 8.39, 16.986], [9.646, 9.429, 8.45], [1.666, 3.479, 5.591], [8.925, 7.883, 10.43], [0.365, 2.667, 7.689], [-0.088, 3.388, 12.743], [1.601, 3.808, 10.632], [6.63, 6.561, 7.321], [2.725, 1.775, 7.212], [2.504, 6.864, 6.918], [7.392, 6.573, 8.765], [5.35, 2.564, 10.622], [2.882, 10.263, 11.298], [4.961, 0.615, 16.984], [6.426, 0.661, 8.893], [5.624, 0.953, 10.306], [0.346, 2.936, 11.256], [10.016, 9.482, 6.882], [9.395, 3.806, 5.818], [9.511, 3.081, 10.316], [1.513, 6.092, 13.68], [1.232, 9.803, 16.198], [0.58, 0.2, 6.699], [5.052, 2.902, 12.181], [1.262, 1.297, 7.702], [8.175, 3.65, 8.131], [7.003, 2.709, 5.892], [6.79, 3.266, 10.297], [3.851, 5.153, 11.421], [0.353, 3.848, 6.542], [1.536, 0.612, 9.13], [5.041, 6.431, 7.609], [4.088, 3.176, 9.784], [3.737, 4.37, 6.772], [2.754, 5.533, 14.603], [5.783, 1.675, 6.201], [3.136, 2.977, 6.207], [8.305, 5.832, 13.917], [4.432, 2.27, 5.474], [0.691, 1.37, 11.428], [7.929, 3.869, 6.544], [3.061, 4.395, 10.189], [1.506, 0.147, 10.692], [6.676, 9.743, 8.158], [6.801, 7.912, 6.416], [5.627, 1.62, 7.835], [6.175, 0.134, 5.759], [6.651, 7.85, 13.372], [0.434, 5.36, 7.159], [0.163, 8.031, 6.466], [10.195, 8.481, 9.638], [0.433, 9.373, 10.758], [7.389, 6.113, 11.403], [3.86, 6.718, 14.579], [0.928, 6.899, 7.372], [2.892, 5.455, 8.949], [7.207, 5.324, 6.434], [4.595, 4.393, 12.704], [2.392, 0.249, 15.458], [8.722, 0.475, 14.109], [2.275, 4.919, 16.006], [9.865, 1.833, 18.848], [1.18, -0.525, 22.382], [9.924, 7.58, 24.392], [6.462, 5.876, 20.64], [6.398, 7.143, 18.901], [2.927, 0.892, 22.866], [9.918, 3.9, 15.346], [9.99, 3.365, 20.251], [6.428, -0.478, 24.337], [1.169, 8.574, 18.634], [9.925, 6.14, 22.869], [-0.206, 7.619, 16.842], [4.662, 3.011, 18.835], [8.2, 4.507, 20.224], [4.676, 7.255, 22.579], [2.896, 8.59, 20.492], [1.15, 9.812, 20.303], [4.723, 0.479, 18.651], [4.676, 8.728, 23.967], [8.187, 4.726, 22.383], [2.926, -0.478, 24.339], [8.173, 7.252, 22.581], [2.933, 1.94, 19.161], [3.026, 0.62, 20.716], [8.187, 0.562, 18.72], [6.422, 7.581, 24.395], [4.676, 2.006, 22.575], [6.428, 4.771, 24.338], [4.677, 3.478, 23.966], [1.176, 4.55, 20.237], [4.66, 8.33, 18.688], [9.929, 4.771, 24.342], [2.927, 4.773, 24.34], [2.927, 7.582, 24.393], [8.188, -0.525, 22.383], [1.179, 4.725, 22.383], [9.929, -0.48, 24.34], [9.865, 7.152, 18.967], [8.091, 3.14, 18.598], [8.177, 2.003, 22.58], [2.93, 5.86, 20.734], [8.151, 8.359, 18.667], [1.162, 6.004, 18.835], [1.176, 7.253, 22.582], [4.607, 5.82, 18.795], [2.981, 7.115, 19.067], [2.925, 6.142, 22.868], [6.424, 6.142, 22.869], [1.177, 8.728, 23.968], [2.86, 3.339, 20.584], [6.475, 3.372, 20.535], [6.1, 1.756, 16.951], [4.681, -0.521, 22.382], [9.928, 2.331, 24.39], [8.177, 8.726, 23.968], [6.425, 2.332, 24.392], [1.179, 2.003, 22.578], [1.179, 3.477, 23.967], [8.177, 9.713, 20.268], [2.929, 2.331, 24.392], [6.423, 8.593, 20.472], [4.688, 4.477, 20.287], [6.426, 0.893, 22.867], [9.88, 5.875, 20.693], [9.947, 8.579, 20.44], [8.18, 3.477, 23.967], [4.696, 9.655, 20.284], [6.405, 0.628, 20.679], [6.489, 1.952, 19.063], [9.928, 0.89, 22.866], [4.678, 4.728, 22.381], [1.434, 3.243, 18.498], [7.869, 9.937, 12.06], [1.163, 3.299, 16.441], [6.275, 7.004, 16.855], [8.23, 5.821, 18.635], [3.387, 0.996, 16.628], [4.578, 7.971, 16.032], [4.023, 8.358, 12.348], [10.229, 5.203, 13.782], [1.582, 1.588, 14.931], [1.208, 0.746, 18.908], [10.082, 1.81, 16.866], [8.224, 9.583, 16.272], [5.871, 5.21, 13.258], [9.884, 0.607, 20.697], [10.003, 1.899, 14.551], [2.659, 7.633, 16.948], [5.536, 9.791, 16.299], [7.38, 4.618, 16.292]]}, "run_times": ["melt and quench of 2 cells with the learned potential PET-MAD, 64 runs (162 atoms): 2,210 to 11,181 s each on 4 vCPUs (AMD EPYC, Intel Xeon).", "r²SCAN relaxation, 127 runs (162 atoms): 112 to 1,257 s each on 16 vCPUs (AMD EPYC, Intel Xeon).", "HSE06 single point, 4 runs (162 atoms): 539 to 985 s each on 16 vCPUs (AMD EPYC, Intel Xeon)."]}